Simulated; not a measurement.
{"formula": "SrCaS2", "space_group": "P4/mmm", "property": "relaxed structure and formation energy", "method": {"name": "r²SCAN+rVV10", "program": "dft", "known_error": "On compounds with a large volume per atom in our tests, it missed measured formation enthalpies by 0.06 eV per atom and volumes by 1.7% on average. Its competing phases and elements may have used any of our builds. Put on one zero, their energies agreed within 0.13 meV per atom in nine of ten, but about one magnetic run in fifty ended in another state."}, "notes": ["A learned potential took the relaxation's first steps, and DFT finished it. No distortion of lower symmetry was looked for, except any that an order of spins or orbitals brings, so the crystal may be unstable against one.", "The hull is built from a list of measured and predicted phases of these elements, in the same method. Most of those were relaxed by a learned potential and then loosely by DFT, which in a few left the potential's cell as it was.", "A label such as S1 counts that element's sites, in the structure's order.", "The formation energy is relative to fcc Sr (ferromagnetic in r²SCAN+rVV10, unlike the real metal; the moments lower that metal by about 8 meV per Sr atom), fcc Ca and orthorhombic S₈.", "The relaxed crystal is itself among the listed phases, one from the Materials Project.", "The gap in r²SCAN+rVV10 is typically 20 to 30% too narrow, by our tests."], "caution": "Some of these results are doubtful; see the notes after them.", "values": {"formation_energy_eV_per_atom": -2.455, "energy_above_hull_meV_per_atom": 32, "cohesive_energy_eV_per_atom": 5.03, "band_gap_eV": 2.78, "gap_is_direct": true, "least_direct_gap_eV": 2.78, "density_g_per_cm3": 3.17, "volume_Å3_per_atom": 25.15, "magnetic_order": "none", "dimensions_of_bonding": 3, "is_polar": false, "nearest_neighbours_Å": {"Ca–S": 2.93, "Sr–S": 2.93}, "neighbours": {"Sr": "6 S at 2.93 Å [SrS₆ octahedron]", "Ca": "6 S at 2.93 Å [CaS₆ octahedron]", "S1": "2 Sr at 2.93 Å and 4 Ca at 2.93 Å", "S2": "2 Ca at 2.93 Å and 4 Sr at 2.93 Å"}, "lowest_mixture_of_other_formulas": [{"formula": "CaS", "space_group": "Fm-3m", "share_of_atoms": 0.5, "formation_energy_eV_per_atom": -2.485, "structure_is_from": "the Materials Project"}, {"formula": "SrS", "space_group": "Fm-3m", "share_of_atoms": 0.5, "formation_energy_eV_per_atom": -2.489, "structure_is_from": "the Materials Project"}], "energy_above_that_mixture_meV_per_atom": 32}, "structure": {"cell": {"a": 4.144, "c": 5.858}, "sites": [["Sr", "1a", 0, 0, 0], ["Ca", "1d", 0.5, 0.5, 0.5], ["S", "1b", 0, 0, 0.5], ["S", "1c", 0.5, 0.5, 0]], "relaxed_in": "r²SCAN+rVV10", "before_relaxation": {"source": "a calculated one from the Materials Project", "space_group": "P4/mmm", "cell": {"a": 4.174, "c": 5.901}, "sites": [["Sr", "1a", 0, 0, 0], ["Ca", "1d", 0.5, 0.5, 0.5], ["S", "1b", 0, 0, 0.5], ["S", "1c", 0.5, 0.5, 0]]}}, "notes_on_the_results": {"notes": ["Through its 6 S, Sr shares edges with 4 Sr and 8 Ca, and corners with 6 Sr (Sr–S–Sr 180°). Through its 6 S, Ca shares edges with 8 Sr and 4 Ca, and corners with 6 Ca (Ca–S–Ca 180°).", "Another structure of this formula, one from Alexandria in space group R-3m, lies 20 meV per atom below the crystal. That structure has a formation energy of −2.475 eV per atom and 25.0 Å³ per atom, and is listed with 4 atoms in its primitive cell. On its own mesh of k-points, that structure's gap is 2.8 eV in r²SCAN+rVV10.", "No moments survive from a start with parallel spins.", "The band gap is direct, at Γ."]}, "run_times": {"relaxation_and_ground_state": ["The learned potential PET-MAD, first guess at the structure, which DFT may not use (4 atoms): 13 s on 4 vCPUs (AMD EPYC).", "r²SCAN+rVV10 single point, 2 runs (4 atoms): 5 s (392 k-points) and 6 s (96 k-points, spin-polarised) on 4 vCPUs (Intel Xeon).", "r²SCAN+rVV10 relaxation (4 atoms, 96 k-points, 5 steps): 4 s on 4 vCPUs (Intel Xeon 6975P-C).", "r²SCAN+rVV10 single point with band energies, 2 runs (4 atoms, 96 k-points): 4 s (bands at 13 k-points) and 8 s (bands at 78 k-points) on 4 vCPUs (Intel Xeon).", "Together these used 2.7 vCPU-minutes."]}}